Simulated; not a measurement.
{"property": "XPS core-level shifts at a defect", "host": "zinc-blende GaAs", "formula": "GaAs", "space_group": "F-43m", "defect": "C on a site of As next to a vacancy of As", "symbol": "C_As–v_As(+2)", "charge": 2, "series": ["Core-level shifts of C in zinc-blende GaAs", "Core-level shifts of the host's atoms around a guest on a site of As next to a vacancy of As in zinc-blende GaAs"], "method": "Every value is calculated by DFT, and not measured, in the plane-wave PAW program VASP 6.6.1. The cell has 216 sites, on a lattice from r²SCAN in our DFT code, with one mean-value k-point, a cutoff of 410 eV, a finer grid for the density than usual and the PAW files As_GW, C and Ga_GW. The Ga that gets a hole has Ga_d_GW instead, whose d shell is in the valence, both with the hole and without, but not in the relaxation or the table of atoms. The start is the lowest state of this charge in an earlier search of many sites, shapes and spins, in r²SCAN and HSE06. Its relaxation is in the meta-GGA r²SCAN, as a closed shell. That state's bonds, charges and core levels are used to choose at most three atoms, within 5.5 Å of the defect. On that structure, r²SCAN, the screened hybrid HSE06 and the GGA PBEsol give each one's binding energy as the difference of two total energies (ΔSCF), without and with a whole core hole. Its electron leaves the cell, the valence electrons relax, and the atoms and the other core electrons are held. The hole has no spin, and there is no spin–orbit coupling. Such an energy holds a constant of the PAW file, so only its shift is given, from a reference in the same supercell. Our own code aligns each cell with the perfect one by its far atoms' core levels, and takes out the potential of a charged defect's images, as Kumagai and Oba's point charges (Phys. Rev. B 89, 195205) in the crystal's calculated static permittivity. Bader charges are from critic2, with the smooth valence density summed in the whole density's basins, so they can differ from all-electron ones. The warm-ups start from neutral atoms' density, which in a charged cell draws a harmless warning from VASP's mixer (BRMIX).", "definitions": "A positive shift is to a higher binding energy. It's that between two peaks of one sample, with one Fermi level, in the limit of few defects. A defect that moves the Fermi level also moves all the peaks together, which isn't counted. A charged defect's own potential is counted, with no screening by free carriers or by a nearby defect of the other sign. The initial-state part is from the Kohn–Sham core level in the ground state, and the screening part is the rest, which is negative where the electrons screen the hole better than at the reference. The final state is the one that an SCF with a closed shell reached, and there are no satellites, widths or intensities. Few atoms lie beside a dilute defect, so a shift doesn't show that its peak could be seen. A small v is a vacancy.", "lab_check": "This method missed its lab check, whose mark was a mean miss of 25%. On 36 shifts of a host's atom with one or two known bonds changed, r²SCAN's mean miss was 0.63 eV, or 56% of the measured shifts' mean size (59% in HSE06 and 52% in PBEsol). Of the 34 that were measured at 0.3 eV or more, it gave 33 the right sign and 1 almost no shift, but it gave the smaller shift of Si–H in silicon the wrong sign. All are lines of O, C, Si, Ge or As, so no metal's line was checked, and none was measured at a lone defect in a bulk crystal. They are of the same bond at a surface, at an interface or in a film, where its strain, screening and charge differ. Our shift was too large in 13 of the 14 where our defect was charged (mostly O–H), and too small in 15 of the 22 where it was neutral. On 6 shifts between two forms of a guest, mostly in heavily doped or implanted samples, r²SCAN's mean miss was 2.55 eV (89%), with every sign right. Most of that miss is from two shifts in SiO₂ between forms of opposite charge, which it made about 2.5 times too large.", "known_error": "In our tests in r²SCAN, a cell about twice as large moved 35 shifts at 16 charged defects by a mean 0.02 eV (1.5% of their mean size) and at most 0.08, and 12 shifts at 6 neutral ones by a mean 0.04 eV (6%) and at most 0.15, at a deep defect in silicon. A cutoff of 600 eV with harder PAW files for the light elements moved 20 shifts by a mean 0.01 eV (0.7%). Like atoms' core levels in the perfect cells differ by up to 0.04 eV, and mostly by under 0.01, so a shift of under 0.1 eV means little. Searching 61 defects again, with three times the random moves, found a lower state at 7 of their 183 stable charges (4%).", "notes": ["With one k-point, atoms that should be alike beside a deep defect in silicon can differ in their places and shifts, and the most shifted of them is the one given. This host's narrow gap probably gives it the same error.", "This PAW file for As freezes the shallow 3d shell that holds the hole, which can put its shifts off, above all beside O or F. "], "lines": [{"line": "C 1s", "atom": "C1", "which": "the defect's own C", "neighbours_in_r²SCAN": "4 Ga at 1.98 to 2.09 Å", "Bader_charge_in_r²SCAN_e": -1.24, "against": "the line of C_As(-1) in the same crystal", "shift_eV": {"r²SCAN": 0.76, "HSE06": 0.78, "PBEsol": 0.72}, "agreement_between_methods": "The three methods agree on the sign. They span 0.06 eV, or 8% of their mean size.", "parts_in_r²SCAN_eV": {"initial_state": 0.76, "screening": 0.0}, "alignment_and_images_included_in_r²SCAN_eV": 0.46, "reference_sites_in_r²SCAN": [{"neighbours": "4 Ga at 2.05 Å", "Bader_charge_e": -1.24}]}, {"line": "Ga 2p", "atom": "Ga2", "which": "the Ga whose bonds the defect changes most, or one of several such, which is on or near a site of its own, 2.0 Å from the nearest part of the defect", "neighbours_in_r²SCAN": "1 C at 1.98 Å and 2 As at 2.46 Å", "Bader_charge_in_r²SCAN_e": 0.8, "against": "the line of Ga in the perfect crystal", "shift_eV": {"r²SCAN": 0.85, "HSE06": 0.91, "PBEsol": 0.79}, "agreement_between_methods": "The three methods agree on the sign. They span 0.12 eV, or 14% of their mean size.", "parts_in_r²SCAN_eV": {"initial_state": 0.78, "screening": 0.07}, "alignment_and_images_included_in_r²SCAN_eV": 0.26, "reference_sites_in_r²SCAN": [{"neighbours": "4 As at 2.45 Å", "Bader_charge_e": 0.67}]}, {"line": "As 3d", "atom": "As18", "which": "of the As at and around the defect, the one with the largest initial-state shift, which is on or near a site of its own, 4.0 Å from the nearest part of the defect", "neighbours_in_r²SCAN": "4 Ga at 2.39 to 2.50 Å", "Bader_charge_in_r²SCAN_e": -0.65, "against": "the line of As in the perfect crystal", "shift_eV": {"r²SCAN": 0.58, "HSE06": 0.6, "PBEsol": 0.54}, "agreement_between_methods": "The three methods agree on the sign. They span 0.06 eV, or 10% of their mean size.", "parts_in_r²SCAN_eV": {"initial_state": 0.6, "screening": -0.02}, "alignment_and_images_included_in_r²SCAN_eV": 0.24, "reference_sites_in_r²SCAN": [{"neighbours": "4 Ga at 2.45 Å", "Bader_charge_e": -0.67}]}], "structure_in_r²SCAN": {"shape": "One C lies on a 4-fold site of As, with 4 Ga at 1.98 to 2.09 Å. A 4-fold site of As is empty, 4.11 Å from the C.", "largest_force_eV_per_Å": 0.02, "triplet_above_the_closed_shell_at_this_structure_and_k_point_eV": 0.93, "nearest_and_most_shifted_atoms": {"columns": "atom, x, y and z (Å from the defect's middle), Bader charge (e), and initial-state shift (eV; As 3d, C 1s and Ga 2p) from its own site in the perfect crystal, or for one of the defect's own atoms from its reference. The initial-state shifts of Ga are rough here, with the d shell frozen, which has moved them by up to 0.6 eV, or more than their size", "rows": ["C1 1.453 -1.453 0.008 -1.24 +0.76", "Ga2 0.487 -0.486 1.438 +0.80 +0.81", "Ga3 0.236 -2.632 -1.145 +0.83 +0.37", "Ga4 2.633 -0.236 -1.145 +0.83 +0.37", "Ga5 2.663 -2.663 1.199 +0.80 +0.24", "Ga6 0.276 3.146 -1.726 +0.61 +1.04", "Ga7 -3.146 -0.276 -1.726 +0.61 +1.04", "Ga8 -3.188 3.188 1.710 +0.61 +1.07", "As9 4.186 -4.185 -0.014 -0.66 +0.19", "As10 1.412 -4.169 2.765 -0.67 +0.20", "As11 4.170 -1.412 2.765 -0.67 +0.20", "As12 1.380 -4.150 -2.770 -0.67 +0.21", "As13 4.150 -1.379 -2.771 -0.67 +0.21", "As14 4.176 1.368 -0.022 -0.66 +0.27", "As15 -1.368 -4.176 -0.022 -0.66 +0.27", "As16 -1.325 -1.422 -2.761 -0.66 +0.52", "As17 -1.411 4.308 2.848 -0.65 +0.60", "As18 -4.308 1.411 2.849 -0.65 +0.60", "As19 -4.309 1.486 -2.864 -0.66 +0.59", "As20 -4.328 4.328 -0.053 -0.66 +0.59"]}, "references": {"C_As(-1)": "One C lies on a 4-fold site of As, with 4 Ga at 2.05 Å."}, "primitive_cell_Å": ["2.8340 -2.8341 0.0000", "-2.8340 0.0000 -2.8340", "2.8340 2.8341 0.0000"], "supercell_matrix": [[3, 6, 3], [3, 0, 3], [3, 0, -3]], "nearest_image_Å": 17}, "run_times": ["r²SCAN relaxation in VASP, with core levels and a triplet's single point, 2 runs (215 to 216 atoms): 997 to 1,711 s each on 16 vCPUs (AMD EPYC).", "r²SCAN relaxation of the perfect cell in VASP, with core levels (216 atoms): 655 s on 16 vCPUs (AMD EPYC).", "r²SCAN single point in VASP, and its Bader charges in critic2, 3 runs (215 to 216 atoms): 688 to 1,148 s each on 16 vCPUs (AMD EPYC).", "r²SCAN single points without a core hole and with each, in VASP, from a semilocal warm-up, 5 runs (215 to 216 atoms): 730 to 1,578 s each on 16 vCPUs (AMD EPYC).", "HSE06 single point without a core hole, in VASP, from a semilocal warm-up, 5 runs (215 to 216 atoms): 1,531 to 2,547 s each on 16 vCPUs (AMD EPYC, Intel Xeon).", "HSE06 single point with a core hole, in VASP, from a semilocal warm-up, 6 runs (215 to 216 atoms): 1,613 to 2,873 s each on 16 vCPUs (AMD EPYC, Intel Xeon).", "PBEsol single points without a core hole and with each, in VASP, from a semilocal warm-up, 5 runs (215 to 216 atoms): 564 to 1,025 s each on 16 vCPUs (AMD EPYC, Intel Xeon).", "PBEsol single point without a core hole, in VASP, from a semilocal warm-up (216 atoms): 140 s on 16 vCPUs (Intel Xeon)."]}